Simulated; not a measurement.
{"material": "amorphous Hf₀.₆Tb₀.₄O₁.₈ on monolayer WSe₂", "family": "amorphous insulators on monolayer channels", "design": {"channel": "WSe2", "host": "Hf", "guest": "Tb", "share": 0.4, "nitrogen": 0}, "what": "one periodic stack of amorphous Hf₀.₆Tb₀.₄O₁.₈ and monolayer WSe₂, with two interfaces", "formula": "Hf24Tb16W12H8O76Se24", "method": "A stack is periodic, with one perfect trigonal prismatic sheet of 12 formula units between the two faces of a film of the insulator. The film was melted and quenched alone by the learned potential PET-MAD, with every mass set to 25 u, and four hydrogens on each face, which extra anions balance (two H₂O in an oxide). Restraints kept it within 21 Å, the anions apart, and each hydrogen on an anion near its face. That potential, with D3's dispersion, laid the sheet on the film and set the stack's height. Then r²SCAN+rVV10 relaxed its atoms for up to about eight steps at Γ, and r²SCAN at one other k-point lined up the sheet and the film's middle by the potentials at their atoms. The insulator's edges are medians over 6 cells of the glass alone, which PET-MAD quenched and r²SCAN relaxed. They are from PBE0 with 1/ε∞ of exact exchange, in one snapshot of PET-MAD's zero-point and 300 K vibrations. The sheet is cut from the 2H crystal, as r²SCAN+rVV10 relaxes that. Its edges are the free sheet's in HSE06, each moved as spin–orbit coupling moves r²SCAN's. The code is our DFT code, but for the crystal, the spin–orbit shifts and the glass's ε∞, which are VASP's.", "check_against_measurements": {"summary": "This method failed its check, against 20 barriers for holes by photoemission on MoS₂ and WS₂ of one or more layers. A change of insulator was 1.31 eV off (root mean square), where 0.5 was allowed and predicting no change gives 1.28. The values were 1.0 eV off, and the worst, one each of TiO₂ and ZnO, 2.5 eV. Three changes of channel on silica were 0.95 eV off, against 0.57. Six conduction edges by internal photoemission were from 0.4 eV too low to 1.4 eV too high. These figures are from before hydrogen was tethered to the anions in the melt. The channel's gap, which the barrier for electrons subtracts, is unchecked, as are the density, the permittivity and the bonds.", "properties": {}}, "known_limit": "Where our DFT code holds a lanthanide's 4f shell in the core, it uses pslibrary's PAW files with an added f projector. That projector was set by agreement with VASP, so a repeat in VASP isn't wholly independent.", "caveats": ["The barriers rest on the dipoles of the film's faces, which the potential and the assumed amount of hydrogen set, and the standard errors leave that out. The potential feels no long-range field, and nothing keeps a film unpolarised. So a stack's barriers are for the film's middle, between faces whose own can differ by 2 eV. An insulator that is grown on a sheet may meet it quite differently, and its screening of the sheet's gap isn't included.", "A stack has a gap if r²SCAN gives it over 0.3 eV at its one k-point. The others are averaged in, and the mean is unsound if they are the majority.", "The learned potential treated Tb as Y. DFT has Tb with its 4f shell in the core, so the edges leave out any 4f levels.", "By our own rule, a cell is partly crystallised if its cations' strongest Bragg peak is over half a perfect crystal's. Glassy ones have 0.15 to 0.4 of it, and some lie between.", "The hybrid's gaps of these glasses can miss those of real films by about 2 eV either way. Silica's is 9.9 eV against a measured 8.9 (Afanas'ev and Stesmans, 2000).", "The quick quench leaves defects in some films, such as molecules of water, or silicon with under four anions."], "this_stack": {"electron_barrier_ev": 2.138, "hole_barrier_ev": 2.114, "r2scan_gap_at_one_k_point_ev": 2.24}, "mean_of_all_stacks": {"electron_barrier_ev": 2.242, "hole_barrier_ev": 2.011, "percent_with_a_gap": 100.0}, "partly_crystallised": false, "strongest_bragg_peak_of_the_cations": 0.366, "closest_pair_across_without_hydrogen": {"atoms": "Se–O", "angstrom": 2.98}, "hydrogens_on_no_anion": 0, "oxygens_with_two_or_more_hydrogens": 1, "quench_ps": 14.1, "structure_from_learned_potential": {"lattice_angstrom": [[11.424, 0.0, 0.0], [-5.712, 9.894, 0.0], [0.0, 0.0, 25.542]], "sites_fractional": [["W", 0.1588, 0.6758, 0.0589], ["Se", 0.825, 0.3423, 0.9948], ["Se", 0.8232, 0.3436, 0.1255], ["W", 0.3251, 0.0098, 0.0595], ["Se", 0.9914, 0.6764, 0.9939], ["Se", 0.992, 0.6756, 0.1232], ["W", 0.1589, 0.1771, 0.0606], ["Se", 0.8234, 0.8425, 0.9956], ["Se", 0.8244, 0.8431, 0.1243], ["W", 0.3243, 0.5096, 0.0601], ["Se", 0.9916, 0.1799, 0.9974], ["Se", 0.9908, 0.1763, 0.1256], ["W", 0.4905, 0.8427, 0.0593], ["Se", 0.1575, 0.5081, 0.9946], ["Se", 0.1589, 0.5115, 0.1255], ["W", 0.4912, 0.3432, 0.06], ["Se", 0.1585, 0.0106, 0.9951], ["Se", 0.1575, 0.0084, 0.1248], ["W", 0.6565, 0.6754, 0.06], ["Se", 0.3242, 0.3426, 0.995], ["Se", 0.325, 0.3433, 0.1255], ["W", 0.8232, 0.01, 0.0603], ["Se", 0.4908, 0.6755, 0.9946], ["Se", 0.4908, 0.6769, 0.125], ["W", 0.6577, 0.1763, 0.06], ["Se", 0.3246, 0.8435, 0.9935], ["Se", 0.324, 0.8426, 0.1244], ["W", 0.8241, 0.5088, 0.0592], ["Se", 0.4919, 0.1772, 0.9949], ["Se", 0.4906, 0.1761, 0.1249], ["W", 0.9916, 0.843, 0.0595], ["Se", 0.6573, 0.5095, 0.9945], ["Se", 0.6587, 0.5099, 0.1248], ["W", 0.9912, 0.3453, 0.0611], ["Se", 0.6582, 0.0099, 0.9946], ["Se", 0.6563, 0.0087, 0.1251], ["Tb", 0.9398, 0.6431, 0.3825], ["Hf", 0.9701, 0.5994, 0.7589], ["O", 0.7515, 0.5139, 0.7467], ["O", 0.9382, 0.9191, 0.5012], ["Hf", 0.0655, 0.7912, 0.6198], ["O", 0.4943, 0.1491, 0.4729], ["Hf", 0.6224, 0.3305, 0.7033], ["Hf", 0.4854, 0.6915, 0.7288], ["O", 0.3134, 0.4538, 0.6354], ["O", 0.8034, 0.6701, 0.3264], ["O", 0.0316, 0.9236, 0.3389], ["O", 0.7183, 0.8942, 0.411], ["Tb", 0.3747, 0.0896, 0.394], ["Hf", 0.8358, 0.2333, 0.7865], ["O", 0.0602, 0.0986, 0.4237], ["Hf", 0.1492, 0.0688, 0.4872], ["O", 0.8634, 0.891, 0.7375], ["O", 0.4832, 0.1552, 0.6719], ["Tb", 0.8981, 0.2672, 0.638], ["O", 0.5664, 0.258, 0.5641], ["O", 0.0646, 0.1527, 0.5401], ["O", 0.3392, 0.0071, 0.7648], ["O", 0.1708, 0.7358, 0.7715], ["O", 0.3658, 0.7413, 0.6663], ["Hf", 0.4899, 0.3276, 0.4935], ["O", 0.3125, 0.1799, 0.5393], ["Tb", 0.1723, 0.3645, 0.7081], ["O", 0.4271, 0.6751, 0.5636], ["O", 0.1682, 0.4769, 0.5423], ["O", 0.7761, 0.3593, 0.6581], ["O", 0.2094, 0.955, 0.45], ["O", 0.0859, 0.4653, 0.659], ["Tb", 0.8937, 0.9348, 0.8223], ["Tb", 0.6014, 0.9619, 0.3672], ["O", 0.5964, 0.7183, 0.6625], ["O", 0.8282, 0.3101, 0.5649], ["Hf", 0.3193, 0.8454, 0.7224], ["O", 0.4036, 0.0846, 0.8671], ["Tb", 0.7709, 0.6948, 0.6931], ["Hf", 0.8857, 0.8422, 0.2879], ["Hf", 0.7044, 0.5806, 0.8164], ["O", 0.6434, 0.5065, 0.5372], ["O", 0.6957, 0.1229, 0.4425], ["O", 0.9599, 0.9079, 0.6332], ["O", 0.7318, 0.7412, 0.8646], ["Hf", 0.3418, 0.5515, 0.493], ["O", 0.3086, 0.2529, 0.4511], ["O", 0.9735, 0.0589, 0.2729], ["Tb", 0.9731, 0.4548, 0.5054], ["O", 0.118, 0.5931, 0.3622], ["O", 0.4543, 0.2792, 0.7545], ["O", 0.6276, 0.6565, 0.7642], ["O", 0.1546, 0.9223, 0.5582], ["O", 0.6617, 0.2244, 0.759], ["O", 0.3321, 0.7184, 0.4691], ["O", 0.7088, 0.2268, 0.8523], ["O", 0.7429, 0.3643, 0.4858], ["O", 0.4749, 0.8461, 0.7576], ["O", 0.1405, 0.1442, 0.7272], ["O", 0.0645, 0.2152, 0.637], ["O", 0.638, 0.4816, 0.6468], ["Hf", 0.7358, 0.4288, 0.5877], ["O", 0.0951, 0.9764, 0.8349], ["O", 0.9218, 0.1768, 0.3624], ["O", 0.2935, 0.1953, 0.64], ["O", 0.2386, 0.4834, 0.4219], ["O", 0.505, 0.9938, 0.563], ["O", 0.8006, 0.0246, 0.6362], ["O", 0.9194, 0.1983, 0.7205], ["O", 0.5767, 0.1459, 0.3567], ["O", 0.762, 0.0409, 0.5341], ["Tb", 0.6449, 0.6836, 0.3836], ["O", 0.2818, 0.1917, 0.3501], ["O", 0.9789, 0.3186, 0.4527], ["Hf", 0.3457, 0.3794, 0.3876], ["Hf", 0.3071, 0.6971, 0.3899], ["Tb", 0.8314, 0.6959, 0.5076], ["O", 0.8742, 0.1106, 0.8249], ["Hf", 0.0779, 0.1253, 0.3461], ["Hf", 0.8878, 0.9798, 0.5685], ["Tb", 0.5361, 0.5674, 0.5948], ["O", 0.3821, 0.4226, 0.5386], ["O", 0.4782, 0.5379, 0.4449], ["Hf", 0.6515, 0.1535, 0.5183], ["Hf", 0.0368, 0.3803, 0.3807], ["O", 0.8993, 0.6239, 0.5805], ["Tb", 0.2157, 0.8096, 0.5019], ["O", 0.9097, 0.6687, 0.8177], ["O", 0.1745, 0.3383, 0.3437], ["O", 0.7212, 0.7851, 0.5664], ["O", 0.8641, 0.4194, 0.3775], ["O", 0.983, 0.0321, 0.9064], ["Hf", 0.3058, 0.1253, 0.7122], ["Tb", 0.3771, 0.0778, 0.5953], ["O", 0.1721, 0.7104, 0.5862], ["Hf", 0.2291, 0.2761, 0.5864], ["Hf", 0.5331, 0.2203, 0.8212], ["Hf", 0.6864, 0.2893, 0.4092], ["Hf", 0.2418, 0.5883, 0.6122], ["Hf", 0.9562, 0.0457, 0.6891], ["O", 0.9643, 0.429, 0.7793], ["O", 0.7068, 0.8541, 0.2982], ["Tb", 0.8666, 0.0769, 0.4487], ["O", 0.02, 0.6549, 0.4725], ["O", 0.3756, 0.8931, 0.3835], ["O", 0.595, 0.4046, 0.8483], ["O", 0.474, 0.729, 0.3583], ["O", 0.5429, 0.3449, 0.4122], ["Tb", 0.5881, 0.8732, 0.5967], ["Tb", 0.2281, 0.9123, 0.8379], ["O", 0.4941, 0.495, 0.3348], ["O", 0.9459, 0.791, 0.2243], ["O", 0.7877, 0.6484, 0.4295], ["O", 0.972, 0.6929, 0.69], ["O", 0.2378, 0.9252, 0.6667], ["O", 0.3262, 0.5293, 0.7482], ["H", 0.9169, 0.0967, 0.2652], ["H", 0.5376, 0.4505, 0.3188], ["H", 0.6239, 0.7849, 0.2826], ["H", 0.9318, 0.7026, 0.2173], ["H", 0.7164, 0.2045, 0.8879], ["H", 0.9836, 0.1161, 0.9012], ["H", 0.0631, 0.0391, 0.8871], ["H", 0.7465, 0.7455, 0.9021]]}, "structure_after_r2scan": {"lattice_angstrom": [[11.424, 0.0, 0.0], [-5.712, 9.894, 0.0], [0.0, 0.0, 25.542]], "sites_fractional": [["W", 0.2164, 0.755, 0.0472], ["Se", 0.8829, 0.4215, 0.9816], ["Se", 0.8822, 0.4222, 0.1127], ["W", 0.3829, 0.0881, 0.047], ["Se", 0.0504, 0.7557, 0.9812], ["Se", 0.0498, 0.7556, 0.1122], ["W", 0.216, 0.2551, 0.0468], ["Se", 0.8825, 0.9215, 0.9814], ["Se", 0.8834, 0.9226, 0.1125], ["W", 0.3828, 0.5879, 0.0471], ["Se", 0.0497, 0.2575, 0.9821], ["Se", 0.0494, 0.2547, 0.1126], ["W", 0.5487, 0.9208, 0.047], ["Se", 0.2158, 0.588, 0.9818], ["Se", 0.2167, 0.5888, 0.1127], ["W", 0.5487, 0.4207, 0.0469], ["Se", 0.2172, 0.0884, 0.9816], ["Se", 0.2158, 0.0883, 0.1123], ["W", 0.7167, 0.7556, 0.0472], ["Se", 0.3827, 0.4213, 0.9812], ["Se", 0.3825, 0.4211, 0.1123], ["W", 0.8835, 0.0886, 0.0468], ["Se", 0.5493, 0.7545, 0.9817], ["Se", 0.5496, 0.7548, 0.1126], ["W", 0.7157, 0.2557, 0.0471], ["Se", 0.3823, 0.9211, 0.9816], ["Se", 0.3828, 0.9215, 0.1125], ["W", 0.8834, 0.5886, 0.0468], ["Se", 0.5489, 0.2545, 0.9814], ["Se", 0.549, 0.2548, 0.1126], ["W", 0.0494, 0.922, 0.0468], ["Se", 0.7159, 0.5874, 0.982], ["Se", 0.7159, 0.5879, 0.1121], ["W", 0.0491, 0.4223, 0.0476], ["Se", 0.7157, 0.0882, 0.982], ["Se", 0.7162, 0.0882, 0.1121], ["Tb", 0.9235, 0.6207, 0.3856], ["Hf", 0.958, 0.5737, 0.7618], ["O", 0.7404, 0.4924, 0.7507], ["O", 0.9168, 0.8971, 0.5059], ["Hf", 0.0483, 0.7646, 0.6239], ["O", 0.4755, 0.1263, 0.4775], ["Hf", 0.6035, 0.309, 0.7079], ["Hf", 0.4748, 0.6687, 0.7343], ["O", 0.2963, 0.4301, 0.6402], ["O", 0.7817, 0.6461, 0.33], ["O", 0.0101, 0.8966, 0.3399], ["O", 0.6961, 0.8642, 0.4184], ["Tb", 0.3553, 0.0663, 0.3991], ["Hf", 0.8141, 0.2082, 0.7903], ["O", 0.04, 0.0717, 0.428], ["Hf", 0.1291, 0.0445, 0.4923], ["O", 0.8504, 0.8701, 0.7462], ["O", 0.4646, 0.1334, 0.6765], ["Tb", 0.8797, 0.2409, 0.6424], ["O", 0.5478, 0.2355, 0.568], ["O", 0.0445, 0.1273, 0.5456], ["O", 0.332, 0.9849, 0.7683], ["O", 0.1602, 0.7098, 0.7723], ["O", 0.3551, 0.7222, 0.6681], ["Hf", 0.4706, 0.3056, 0.498], ["O", 0.2919, 0.1556, 0.5442], ["Tb", 0.1549, 0.3402, 0.7138], ["O", 0.408, 0.6488, 0.5675], ["O", 0.1497, 0.4443, 0.5486], ["O", 0.7552, 0.3318, 0.6628], ["O", 0.187, 0.9307, 0.4544], ["O", 0.0685, 0.4417, 0.6636], ["Tb", 0.8936, 0.9237, 0.831], ["Tb", 0.5817, 0.9347, 0.3731], ["O", 0.582, 0.6957, 0.6673], ["O", 0.8084, 0.286, 0.5695], ["Hf", 0.3103, 0.8251, 0.7252], ["O", 0.3859, 0.0615, 0.8706], ["Tb", 0.7597, 0.6761, 0.6982], ["Hf", 0.8585, 0.816, 0.2905], ["Hf", 0.6987, 0.5601, 0.8205], ["O", 0.6275, 0.4833, 0.5412], ["O", 0.6746, 0.0958, 0.448], ["O", 0.9374, 0.8783, 0.6398], ["O", 0.7363, 0.725, 0.8688], ["Hf", 0.3207, 0.5217, 0.498], ["O", 0.288, 0.2259, 0.4554], ["O", 0.9441, 0.0329, 0.2784], ["Tb", 0.957, 0.4349, 0.5114], ["O", 0.0982, 0.5654, 0.3671], ["O", 0.4344, 0.2558, 0.759], ["O", 0.6138, 0.6298, 0.7686], ["O", 0.1318, 0.8969, 0.5625], ["O", 0.6426, 0.2018, 0.7627], ["O", 0.3108, 0.6874, 0.4745], ["O", 0.6899, 0.2031, 0.8565], ["O", 0.7272, 0.3398, 0.4897], ["O", 0.4642, 0.8245, 0.7613], ["O", 0.1225, 0.1217, 0.7329], ["O", 0.0466, 0.1886, 0.6425], ["O", 0.6221, 0.4595, 0.6519], ["Hf", 0.717, 0.4037, 0.5929], ["O", 0.0928, 0.9545, 0.8269], ["O", 0.8968, 0.1474, 0.3688], ["O", 0.2743, 0.1724, 0.6458], ["O", 0.2177, 0.4552, 0.427], ["O", 0.4842, 0.9688, 0.5665], ["O", 0.7816, 0.9981, 0.6425], ["O", 0.8988, 0.1711, 0.7255], ["O", 0.5573, 0.1196, 0.3619], ["O", 0.7434, 0.0182, 0.5411], ["Tb", 0.6243, 0.6544, 0.3886], ["O", 0.2596, 0.1661, 0.3544], ["O", 0.9588, 0.2945, 0.4582], ["Hf", 0.3225, 0.3516, 0.3917], ["Hf", 0.2864, 0.6689, 0.3954], ["Tb", 0.8177, 0.6731, 0.512], ["O", 0.8507, 0.0871, 0.8307], ["Hf", 0.0549, 0.0965, 0.3507], ["Hf", 0.8679, 0.9543, 0.5747], ["Tb", 0.5208, 0.5449, 0.5995], ["O", 0.3657, 0.3965, 0.5432], ["O", 0.458, 0.5075, 0.4498], ["Hf", 0.6329, 0.1298, 0.5231], ["Hf", 0.0132, 0.352, 0.3858], ["O", 0.8831, 0.5962, 0.5842], ["Tb", 0.2034, 0.7899, 0.5058], ["O", 0.904, 0.6439, 0.8216], ["O", 0.1499, 0.31, 0.3486], ["O", 0.7026, 0.7604, 0.5712], ["O", 0.8441, 0.3942, 0.3814], ["O", 0.0625, 0.1106, 0.8878], ["Hf", 0.2865, 0.0998, 0.7179], ["Tb", 0.358, 0.0542, 0.6002], ["O", 0.1536, 0.6834, 0.5894], ["Hf", 0.2098, 0.252, 0.5916], ["Hf", 0.5151, 0.1979, 0.8252], ["Hf", 0.6667, 0.2639, 0.414], ["Hf", 0.2259, 0.5638, 0.6167], ["Hf", 0.9378, 0.0207, 0.6957], ["O", 0.9485, 0.4016, 0.7831], ["O", 0.6816, 0.827, 0.3055], ["Tb", 0.8466, 0.05, 0.4556], ["O", 0.0042, 0.6348, 0.4766], ["O", 0.3554, 0.8654, 0.3922], ["O", 0.5834, 0.3851, 0.8513], ["O", 0.4519, 0.7008, 0.3632], ["O", 0.5228, 0.3186, 0.4163], ["Tb", 0.5672, 0.8478, 0.6028], ["Tb", 0.2154, 0.8805, 0.8404], ["O", 0.4698, 0.4668, 0.3386], ["O", 0.8956, 0.7663, 0.2212], ["O", 0.7692, 0.6195, 0.4338], ["O", 0.9576, 0.6667, 0.6933], ["O", 0.2204, 0.9002, 0.6706], ["O", 0.3115, 0.5099, 0.7523], ["H", 0.8873, 0.0713, 0.2721], ["H", 0.516, 0.4252, 0.3223], ["H", 0.5963, 0.7571, 0.2915], ["H", 0.8838, 0.6806, 0.2105], ["H", 0.6951, 0.1681, 0.8903], ["H", 0.0391, 0.1742, 0.8732], ["H", 0.1227, 0.0977, 0.8635], ["H", 0.6782, 0.7091, 0.8985]]}, "definitions": "The barrier for holes is the channel's valence edge less the insulator's, and that for electrons is the insulator's conduction edge less the channel's. By our own rule, the glass's valence edge passes over one filled level for every 20 anions, which in oxides usually puts it 0.2 to 0.7 eV under the highest, and with nitrogen can put it further. Its conduction edge passes over up to as many empty levels that are spread over fewer than ten atoms.", "run_times": ["r²SCAN and HSE06 on the channel in our DFT code, 2 runs (3 to 12 atoms): 24 to 45 s each on 16 vCPUs (AMD EPYC, Intel Xeon).", "melt, quench and vibrations of the glass with PET-MAD, 6 runs (98 atoms): 1,477 to 5,778 s each on 4 vCPUs (AMD EPYC).", "r²SCAN relaxation of the glass in our DFT code, 6 runs (98 atoms): 142 to 826 s each on 16 vCPUs (AMD EPYC, Intel Xeon).", "levels of the glass in our DFT code, once with HSE06 and twice with dielectric-dependent PBE0, 6 runs (98 atoms): 425 to 675 s each on 16 vCPUs (AMD EPYC).", "melt and quench of the film with PET-MAD, 16 runs (124 atoms): 1,790 to 3,581 s each on 4 vCPUs (AMD EPYC).", "relaxation of the sheet on the film with PET-MAD and D3, 16 runs (160 atoms): 363 to 1,003 s each on 4 vCPUs (AMD EPYC).", "r²SCAN+rVV10 relaxation of the stack in our DFT code, 16 runs (160 atoms): 100 to 178 s each on 16 vCPUs (AMD EPYC, Intel Xeon)."]}